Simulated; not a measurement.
{"step": "C6H6* → cyclo[CCHCHCHCHCH]* + H*", "abbreviations": {"C6H6": "benzene, C6H6"}, "face": "γ-TiAl(110)", "about": "Part of a network of reactions for the thermal atomic layer deposition of TiAl on itself. The slab was cut from the crystal at rev-vdW-DF2's lattice (a = 2.808, c = 4.064 Å), and is 8.4 Å thick, with its lowest 57% of atoms held and Al outermost. Its indices are those of the usual four-atom cell, whose a is √2 times that one. In rev-vdW-DF2 it had the lowest surface energy, by only 1 to 3%, of 8 endings of 5 low-index faces that aren't polar, each in its smallest cell, at chemical potentials midway between those of the film's equilibria with its two neighbouring solids. In rev-vdW-DF2's tests of this slab with Cl, CO and an adatom, a finer k-mesh than the energies' moved an energy of adsorption by up to 0.02 eV (1.3%), a wider cell (where the site was the same) by 0.02 eV (1.4%), and more held layers by 0.09 eV (6.0%), where the percentages are of those energies' mean size. The film is taken to be this form of the crystal, though it may grow in another, or be amorphous. The clean slab has no moment in rev-vdW-DF2, but r²SCAN+rVV10 has a magnetic state that is 5 meV an atom lower, which isn't used.", "method": "Plane-wave PAW DFT in our DFT code. rev-vdW-DF2 made the structures and vibrations, from starts that learned potentials proposed, and r²SCAN+rVV10, optB88-vdW and RPBE are single points on those structures. optB88-vdW is close kin to rev-vdW-DF2, so their agreement shows little, and RPBE has no dispersion, so it binds large fragments too weakly. A star marks what is adsorbed. Each fragment is alone in its cell on a clean face, where a film that grows is crowded and rough. Energies are electronic, with no zero-point energy unless they say so. The slab is Al48Ti36, with its lowest 48 atoms held, in a cell of 1.37 nm² by 27.5 Å, with a dipole correction. Its k-mesh is 2×2 shifted for structures and 3×3 for energies, which are extrapolated from a Gaussian smearing of 0.2 eV. Each energy had a search for lower electronic states. rev-vdW-DF2's also tested for a magnet, and the other methods have spin only where it found one. Wavenumbers are with the slab held still, so by the reduced mass the stretch of a bond to one of its atoms is too low, by up to about half where that atom is much the lighter. Reactants and products are each at their lowest found, and apart, from runs that aren't among those timed here. Free molecules and solids were relaxed in rev-vdW-DF2 too, in cells and meshes of their own, and each method has one cutoff for them and the slab. Atoms count as bonded within 1.22 times the sum of their covalent radii plus 0.1 Å, and hollows of different stacking aren't told apart.", "search": "The learned potential PET-MAD began 18 scans and 40 guesses with the bonds half made, and refined the lowest, which it also tried at 24 other places. Another learned potential climbed from 32 copies of the lowest tops. DFT tried 2 of the lowest paths, and a lower one may exist. Moves between sites and conformers are taken to be faster than the step. One calculator jumped between all these structures, which is the likely cause of any warning on its trajectory's energy.", "known_errors": ["Against 15 barriers of small molecules on Ru, Rh, Ir and NiAl, derived from measurements (three are those of functionals that match molecular beams, one of them RPBE), the mean absolute error was 0.41 eV (46% of the mean size) in rev-vdW-DF2, 0.50 (55%) in r²SCAN+rVV10, 0.35 (39%) in optB88-vdW and 0.16 (18%) in RPBE. On average rev-vdW-DF2 put the 7 from the gas 0.56 eV (77%) too low, the 5 splittings on the surface 0.29 eV (31%) too low and the 3 recombinations 0.28 eV (22%) too high. In rev-vdW-DF2, 29 differences between them of over 0.2 eV (0.87 on average) were 58% off, and 86% had the right sign. So rev-vdW-DF2 missed our pass mark (0.2 eV and 25%, with differences under 50% off and 85% right in sign). RPBE met it. Trends between faces are barely tested. No measured case had a halogen, a precursor or a large ligand, or was on Mo or a silicide.", "A random 162 steps were searched again on PET-MAD alone, about three times as hard and from another seed. In rev-vdW-DF2 its top was over 0.1 eV lower (about 14% of a typical barrier) in 24, and that much higher in 11. Only 10 of the lower ones were converged saddles that lead to the products, and those were at most 0.5 eV lower.", "As a test of the program alone, VASP made r²SCAN+rVV10 single points on the same structures for 1099 steps of smaller fragments without spin. Its barriers differed from our DFT code's by a mean 0.004 eV (0.6% of their mean size), and by at most 0.03."], "outcome": "The top is a saddle that was converged on DFT's forces, with a negative curvature along its mode. DFT relaxations from its two sides gave the structures before and after it. Those could stop at 0.05 eV/Å, so either may be a shelf and no true minimum.", "top_above_the_reactants_eV": {"rev-vdW-DF2": 1.37, "r²SCAN+rVV10": 1.43, "optB88-vdW": 1.43, "RPBE": 1.4, "range": "0.06 eV, 4% of their mean size (0.06 eV without RPBE)"}, "top_above_the_free_molecule_eV": {"rev-vdW-DF2": 0.89, "r²SCAN+rVV10": 0.93, "optB88-vdW": 0.87, "RPBE": 1.59, "range": "0.72 eV, 67% of their mean size (0.06 eV without RPBE)", "signs": "agree"}, "reaction_energy_eV": {"rev-vdW-DF2": 0.2, "r²SCAN+rVV10": 0.19, "optB88-vdW": 0.23, "RPBE": 0.35, "range": "0.16 eV, 66% of their mean size (0.04 eV without RPBE)", "signs": "agree"}, "rates": {"about": "By transition-state theory, at kT/h over the highest in free energy of the top and the two sides, with no tunnelling, diffusion or count of equivalent paths. Where two fragments meet, a constant is per site, and is to be multiplied by both coverages. The adsorbate's atoms vibrate harmonically on a rigid slab, with imaginary modes and those under 50 cm⁻¹ raised to that, which understates the entropy of what is loosely bound.", "°C": [200, 300, 400], "forward": {"rev-vdW-DF2_zero_point_change_to_the_top_eV": -0.21, "rev-vdW-DF2_prefactor_over_the_top_at_300_°C_per_s": "1.3e+12", "log10_rate_constant_per_s": {"rev-vdW-DF2": [-0.4, 1.9, 3.4], "r²SCAN+rVV10": [-1.0, 1.4, 3.0], "optB88-vdW": [-1.0, 1.4, 3.0], "RPBE": [-0.7, 1.6, 3.2], "range": [0.6, 0.5, 0.4], "range_without_RPBE": [0.6, 0.5, 0.4]}}, "backward": {"rev-vdW-DF2_zero_point_change_to_the_top_eV": -0.07, "rev-vdW-DF2_prefactor_over_the_top_at_300_°C_per_s": "1.2e+13", "log10_rate_constant_per_s": {"rev-vdW-DF2": [1.2, 3.3, 4.8], "r²SCAN+rVV10": [0.6, 2.8, 4.4], "optB88-vdW": [1.0, 3.1, 4.7], "RPBE": [2.6, 4.5, 5.8], "range": [2.0, 1.7, 1.4], "range_without_RPBE": [0.6, 0.5, 0.4]}}, "from_the_gas": {"about": "Of an ideal gas that is trapped at every collision, and then either leaves or takes this step, on 15 sites a nm².", "collisions_per_site_and_s_at_10_Pa": [9100.0, 8300.0, 7700.0], "log10_chance_per_collision": {"rev-vdW-DF2": [-10.8, -9.3, -8.2], "r²SCAN+rVV10": [-11.3, -9.7, -8.5], "optB88-vdW": [-10.6, -9.1, -8.0], "RPBE": [-18.3, -15.5, -13.5], "range": [7.7, 6.4, 5.5], "range_without_RPBE": [0.7, 0.6, 0.5]}}}, "in_rev-vdW-DF2": {"apart": {"C6H6*": "no bond to the slab", "cyclo[CCHCHCHCHCH]*": "C to 2 Al", "H*": "H to 1 Al and 2 Ti"}, "along_the_path": {"before": {"eV_against_the_top_on_the_structures_mesh": -1.36, "parting_C5–H6_Å": 1.09, "bonded": "no bond to the slab"}, "top": {"eV_against_the_top_on_the_structures_mesh": 0.0, "parting_C5–H6_Å": 1.45, "bonded": "C to 1 Al; H to 1 Al"}, "after": {"eV_against_the_top_on_the_structures_mesh": -1.3, "parting_C5–H6_Å": 2.88, "bonded": "C to 1 Al; H to 1 Al and 2 Ti"}}, "at_the_top": {"bonds_to_the_slab_Å": {"C5–Al(s)": [2.12], "H6–Al(s)": [1.88]}, "own_bonds_Å": {"C1–C3": 1.39, "C3–C5": 1.42, "C5–C7": 1.42, "C7–C9": 1.39, "C1–C11": 1.4, "C9–C11": 1.4}, "bader_charge_e": -0.79, "bader_charges_e": {"C1": -0.01, "C3": -0.03, "C5": -0.51, "C7": -0.03, "C9": -0.01, "C11": -0.02}, "work_function_eV": {"clean": 4.29, "with_it": 3.99}, "largest_move_of_a_slab_atom_Å": 0.29, "wavenumbers_cm-1": "1132i 46 50 63 137 170 187 372 433 606 621 670 715 780 857 880 940 948 970 980 1020 1064 1074 1147 1172 1279 1323 1414 1445 1542 1562 3005 3008 3074 3080 3100", "structure_Å": "C1 0.00 0.00 4.08; H2 0.15 0.95 4.60; C3 -0.37 0.00 2.74; H4 -0.47 0.96 2.22; C5 -0.60 -1.21 2.03; H6 0.06 -1.20 0.74; C7 -0.37 -2.41 2.74; H8 -0.48 -3.37 2.22; C9 0.00 -2.41 4.08; H10 0.15 -3.36 4.60; C11 0.19 -1.21 4.76; H12 0.49 -1.21 5.81; Al(s) -1.76 -1.20 0.25"}}, "notes": ["In RPBE the reactant lies above the free molecule at this structure, so that method's rates here mean little.", "No barrier was sought between the gas and its adsorbed state."], "run_times": ["a search for a fragment's poses with the learned potential PET-MAD (96 atoms): 751 s on 16 vCPUs (Intel Xeon).", "a search for a step's saddles with the learned potential PET-MAD (96 atoms): 1,577 s on 16 vCPUs (Intel Xeon).", "rev-vdW-DF2 search for a saddle and its ends in our DFT code, with the learned potential PET-MAD choosing the steps (96 atoms): 2,535 s on 16 vCPUs (Intel Xeon).", "rev-vdW-DF2 relaxation of a slab in our DFT code (84 atoms): 24 s on 16 vCPUs (AMD EPYC).", "rev-vdW-DF2 single point on a slab in our DFT code, with a search for lower electronic states, 3 runs (84 to 96 atoms): 22 to 315 s each on 16 vCPUs (AMD EPYC).", "r²SCAN+rVV10 single point on a slab in our DFT code, with a search for lower electronic states, 2 runs (84 to 96 atoms): 122 to 144 s each on 16 vCPUs (AMD EPYC).", "optB88-vdW single point on a slab in our DFT code, with a search for lower electronic states, 2 runs (84 to 96 atoms): 37 to 54 s each on 16 vCPUs (AMD EPYC).", "RPBE single point on a slab in our DFT code, with a search for lower electronic states, 2 runs (84 to 96 atoms): 27 to 130 s each on 16 vCPUs (AMD EPYC, Intel Xeon).", "searches for saddles and their ends with a learned potential, and not DFT (96 atoms): 8 s on one shared H100.", "rev-vdW-DF2 force constants of an adsorbate by finite differences in our DFT code, 2 runs (96 atoms): 504 to 2,493 s each on 16 vCPUs (AMD EPYC, Intel Xeon)."]}